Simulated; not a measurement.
{"material": "Hf0.5Zr0.5O2 with Si on 18.8% of the cation sites, stress-free", "wanted": "its permittivity, stiffness and piezoelectric constants", "series": ["Hf0.5Zr0.5O2 with n Si on cation sites, in a cell of 32 formula units, stress-free: the number n changes", "Fluorite oxides with 6 Si on cation sites, in a cell of 32 formula units, stress-free: the host changes", "Hf0.5Zr0.5O2 with 6 X on cation sites, in a cell of 32 formula units, stress-free: the element X changes"], "method": "Plane-wave PAW DFT in our DFT code, at 0 K, in a neutral periodic cell of 32 formula units, Hf13Zr13Si6O64, with a smooth cutoff centred at 570 eV (510 in HSE06). Structures were searched with the learned potential PET-MAD, and relaxed on the forces of r²SCAN+rVV10. The cations are in one fixed quasi-random arrangement. The search for the tetragonal phase leans against forms in which Hf and Zr lose their eighth bond, so such a form can lie lower. The cell's edges are relaxed and its angles held, but for the monoclinic one. Values in r²SCAN, PBEsol, LDA and HSE06 are each relaxed again in that functional, on its own lattice. Gaps are between the last filled and the first empty level on four k-points that include Γ, after a search for lower electronic states. Optical permittivities and Born charges are by perturbation theory, on k-points that our DFT code refines. The ions' harmonic response, the stiffness and the Berry phases are by finite differences on the k-point (¼, ¼, ¼), and in HSE06 on those four points.", "definitions": "Permittivities are relative and at fixed strain, stiffnesses are at fixed field, and piezoelectric constants are the proper ones. All are those of one domain, with no part from moving walls, hopping defects or a change of phase. Axes 1, 2 and 3 are x, y and z, which lie along or near each cell's a, b and c. In the polar phase a is the long axis, and c points along the polarisation as counted from the fluorite structure. The tetragonal phase has a cell like the fluorite's, and its fourfold axis is that of its largest shift, which is usually a. d33f is along c, with the plane across it clamped. A mean is a third of the trace. The effective polar frequency is that at which one vibration with all the Born charges' strength would give the ions' part of the permittivity. The shifts are means along axis 3, for a field or a strain along it, and linearity is tested only there. Coordinations are Hoppe's effective ones.", "known_errors": ["Mean errors of r²SCAN+rVV10 against measurements at room temperature, with marks that were set beforehand: monoclinic and polar fluorites' static permittivity, 17% on 4 values (mark 25%); bulk yttria-stabilised zirconia's static permittivity, 21% on 4 values (mark 20%) and 44% on 1 change with doping, which misses; doped tetragonal and cubic films' static permittivity, 41% on 6 values (mark 25%), which misses; yttria-stabilised zirconia's optical permittivity, 9% on 1 value (mark 10%).", "For HfO2 and its alloys alone, the sizes were off by these amounts: static permittivity −31 to +145% (8 values).", "For ZrO2 and its alloys alone, the sizes were off by these amounts: static permittivity −11 to +27% (6 values); optical permittivity +9% (1 value).", "Laboratories differ by up to about half on these permittivities. Stiffnesses, piezoelectric constants, strained films and uncompensated vacancies weren't checked against measurements.", "Against denser k-meshes, in one or two doped cells, the semilocal permittivities, stiffnesses and e33 moved by 0.2% at most, and the shears' e by under 2%, but the one k-point splits tetragonal HfO2's two equal principal values by up to 6%.", "In 16 polar cells VASP, along our DFT code's patterns of shifts, differed on average by 2.9% in the ions' part of ε33, 3.7% in e33 and 0.6% in C33.", "In 3 doped hafnias, the standard deviation between two or three quasi-random arrangements was 0 to 2% in the monoclinic phase's mean static permittivity, 1 to 5% in the polar one's, 18 to 39% in the tetragonal one's and 7 to 43% in e33.", "In 5 doped zirconias, the standard deviation between two or three quasi-random arrangements was 0 to 1% in the monoclinic phase's mean static permittivity, 1 to 10% in the polar one's, 2 to 7% in the tetragonal one's and 3 to 32% in e33."], "doubts": ["Some of these results are doubtful; see the notes after them."], "phases": {"polar orthorhombic (Pca2₁)": {"not_found": "It relaxed to a structure nearer to the tetragonal phase. It ended 0.41 Å rms from the pure tetragonal phase, with 7 atoms over 0.7 Å from its sites, and 15% of the way to the polar phase."}, "tetragonal (P4₂/nmc)": {"mean_static_permittivity": {"r²SCAN+rVV10": 24.8, "r²SCAN": 23.8, "PBEsol": 28.8, "LDA": 25.3, "HSE06": 23.7}, "static_permittivity's_principal_values": {"r²SCAN+rVV10": [19.1, 22.6, 32.9], "r²SCAN": [18.1, 22.3, 31.1], "PBEsol": [21.5, 27.2, 37.8], "LDA": [19.8, 24.5, 31.5], "HSE06": [18.3, 21.6, 31.2]}, "mean_optical_permittivity": {"r²SCAN+rVV10": 4.58, "r²SCAN": 4.56, "PBEsol": 4.99, "LDA": 5.02, "HSE06": 4.28}, "gap_eV": {"r²SCAN+rVV10": 4.38, "r²SCAN": 4.38, "PBEsol": 3.85, "LDA": 3.75, "HSE06": 5.6}, "lattice_constants_A": {"r²SCAN+rVV10": [5.241, 4.971, 5.015], "r²SCAN": [5.269, 4.982, 5.026], "PBEsol": [5.227, 4.971, 5.01], "LDA": [5.143, 4.939, 4.967], "HSE06": [5.262, 4.976, 5.02]}, "share_of_Hf_and_Zr_with_eight_bonds_of_those_that_vacancies_allow": {"r²SCAN+rVV10": 0.46, "r²SCAN": 0.42, "PBEsol": 0.46, "LDA": 0.5, "HSE06": 0.42}, "no_value": {"r²SCAN+rVV10": "It's unstable against some strain, so nothing that rests on its stiffness is given."}, "what_explains_them_in_r²SCAN+rVV10": {"volume_per_cation_site_A3": 32.67, "density_g_per_cm3": 7.464, "by_element": {"Si": {"coordination": 4.1, "bond_A": 1.681, "bader_charge_e": 3.31, "mean_born_charge_e": 3.96, "shift_against_O_pm_per_MV_per_cm": 0.49}, "Hf": {"coordination": 6.3, "bond_A": 2.117, "bader_charge_e": 2.73, "mean_born_charge_e": 5.16, "shift_against_O_pm_per_MV_per_cm": 1.09}, "Zr": {"coordination": 6.2, "bond_A": 2.12, "bader_charge_e": 2.69, "mean_born_charge_e": 5.25, "shift_against_O_pm_per_MV_per_cm": 1.12}, "O": {"coordination": 2.4, "bond_A": 1.956, "bader_charge_e": -1.41, "mean_born_charge_e": -2.49}}, "largest_shear_stress_that_the_held_shape_leaves_GPa": 0.8, "anions'_mean_tetragonal_shift_along_a_b_c_A": [0.4, 0.08, 0.04], "effective_polar_frequency_per_cm": 291, "ions'_part_of_the_permittivity_33": {"linear": 23.5, "between fields of ±1 MV/cm": 23.7}}}, "monoclinic (P2₁/c)": {"mean_static_permittivity": {"r²SCAN+rVV10": 18.6, "r²SCAN": 18.5, "PBEsol": 18.6, "LDA": 18.0, "HSE06": 17.8}, "static_permittivity's_principal_values": {"r²SCAN+rVV10": [16.2, 18.8, 20.7], "r²SCAN": [16.3, 18.6, 20.7], "PBEsol": [16.7, 18.7, 20.2], "LDA": [16.2, 18.5, 19.3], "HSE06": [15.9, 17.9, 19.7]}, "mean_optical_permittivity": {"r²SCAN+rVV10": 4.47, "r²SCAN": 4.44, "PBEsol": 4.84, "LDA": 4.85, "HSE06": 4.17}, "Hill_bulk_and_shear_moduli_GPa": {"r²SCAN+rVV10": [185, 75]}, "gap_eV": {"r²SCAN+rVV10": 4.29, "r²SCAN": 4.3, "PBEsol": 3.69, "LDA": 3.65, "HSE06": 5.49}, "lattice_constants_A": {"r²SCAN+rVV10": [5.332, 5.032, 5.043], "r²SCAN": [5.35, 5.048, 5.059], "PBEsol": [5.322, 5.034, 5.055], "LDA": [5.271, 4.991, 5.014], "HSE06": [5.342, 5.048, 5.056]}, "what_explains_them_in_r²SCAN+rVV10": {"angles_deg": [90.0, 90.0, 96.8], "volume_per_cation_site_A3": 33.59, "density_g_per_cm3": 7.26, "by_element": {"Si": {"coordination": 4.8, "bond_A": 1.74, "bader_charge_e": 3.31, "mean_born_charge_e": 4.07, "shift_against_O_pm_per_MV_per_cm": 0.32}, "Hf": {"coordination": 6.2, "bond_A": 2.104, "bader_charge_e": 2.72, "mean_born_charge_e": 5.12, "shift_against_O_pm_per_MV_per_cm": 0.62}, "Zr": {"coordination": 6.2, "bond_A": 2.112, "bader_charge_e": 2.69, "mean_born_charge_e": 5.18, "shift_against_O_pm_per_MV_per_cm": 0.64}, "O": {"coordination": 2.6, "bond_A": 1.978, "bader_charge_e": -1.41, "mean_born_charge_e": -2.47}}, "largest_shear_stress_that_the_held_shape_leaves_GPa": 1.0, "effective_polar_frequency_per_cm": 346, "ions'_part_of_the_permittivity_33": {"linear": 14.3, "between fields of ±1 MV/cm": 14.4}}}}, "changes": {"from": "Hf0.5Zr0.5O2, stress-free", "the tetragonal phase's mean static permittivity": {"r²SCAN+rVV10": -35.4, "r²SCAN": -53.5, "PBEsol": -34.6, "LDA": -20.9, "HSE06": -39.2, "methods_agree_on_the_sign": "yes"}, "the monoclinic phase's mean static permittivity": {"r²SCAN+rVV10": 0.1, "r²SCAN": -0.3, "PBEsol": -0.8, "LDA": -0.5, "HSE06": -0.3, "methods_agree_on_the_sign": "too close to tell"}}, "r²SCAN+rVV10_structure_of_the_tetragonal_phase": {"cell_A": [[10.483, 0.0, 0.0], [0.0, 9.943, 0.0], [0.0, 0.0, 10.03]], "fractional_positions": {"Si": "0.0046 0.0123 0.9822; 0.2372 0.5168 0.2341; 0.5407 0.2447 0.2536; 0.4915 0.4340 0.4789; 0.5040 0.7467 0.7754; 0.7515 0.4780 0.2487", "Hf": "0.9942 0.0058 0.4740; 0.0000 0.2540 0.7417; 0.9967 0.5048 0.4840; 0.9971 0.7790 0.2276; 0.2348 0.2641 0.4901; 0.2255 0.7677 0.4790; 0.5285 0.2597 0.7479; 0.4874 0.4974 0.0084; 0.4898 0.7172 0.2857; 0.7450 0.9932 0.7657; 0.7472 0.2443 0.9965; 0.7640 0.2418 0.4880; 0.7329 0.7380 0.0315", "Zr": "0.0041 0.2482 0.2272; 0.9943 0.5208 0.9982; 0.0047 0.7675 0.7469; 0.2745 0.0262 0.2570; 0.2594 0.0162 0.7582; 0.2474 0.2695 0.9943; 0.2606 0.5176 0.7396; 0.2596 0.7578 0.9954; 0.5067 0.9974 0.0193; 0.4879 0.9914 0.5243; 0.7278 0.9728 0.2703; 0.7704 0.5092 0.7570; 0.7502 0.7266 0.5169", "O": "0.1743 0.1531 0.1448; 0.1034 0.1501 0.3807; 0.1576 0.1418 0.6369; 0.0940 0.1116 0.8866; 0.0823 0.3700 0.0877; 0.1632 0.4089 0.3367; 0.1007 0.3787 0.5984; 0.1612 0.3560 0.8372; 0.1524 0.6272 0.1391; 0.0605 0.6612 0.3812; 0.1595 0.6320 0.6123; 0.0954 0.6213 0.8633; 0.0799 0.8976 0.0754; 0.1366 0.8964 0.3402; 0.0827 0.8746 0.5923; 0.1734 0.8522 0.8359; 0.4375 0.1338 0.1788; 0.3430 0.1077 0.4273; 0.4118 0.1302 0.6651; 0.3456 0.1029 0.9223; 0.3216 0.4224 0.1282; 0.4422 0.3368 0.3553; 0.3615 0.4119 0.5752; 0.4069 0.3618 0.8665; 0.4201 0.6572 0.1151; 0.3094 0.6188 0.3410; 0.4106 0.6504 0.6891; 0.3257 0.5863 0.9149; 0.3403 0.9041 0.1115; 0.3885 0.8627 0.3739; 0.3282 0.8961 0.6067; 0.4203 0.8481 0.8778; 0.6738 0.1007 0.1192; 0.5992 0.1264 0.3675; 0.6575 0.1094 0.6169; 0.5990 0.1318 0.8807; 0.5677 0.3301 0.1084; 0.6758 0.3522 0.3245; 0.5976 0.3589 0.5758; 0.6536 0.3893 0.8717; 0.6544 0.5789 0.1588; 0.5415 0.5770 0.4234; 0.6597 0.6209 0.6475; 0.5836 0.6516 0.8923; 0.5913 0.8492 0.1575; 0.6293 0.8529 0.4126; 0.5771 0.8638 0.6820; 0.6721 0.8974 0.9243; 0.9255 0.1244 0.0744; 0.8552 0.1128 0.3451; 0.9094 0.1313 0.5971; 0.8335 0.1617 0.8346; 0.8333 0.3849 0.1366; 0.9200 0.3497 0.3826; 0.8474 0.3711 0.6268; 0.9091 0.3908 0.8746; 0.8973 0.6360 0.1281; 0.8069 0.5756 0.3710; 0.9083 0.6227 0.6227; 0.8463 0.6552 0.8800; 0.8380 0.8731 0.1361; 0.8830 0.8595 0.3804; 0.8355 0.8644 0.6410; 0.9247 0.9223 0.8716"}}, "notes_on_the_results": {"doubts": ["In every method the tetragonal cell has distorted with the cell's own period, and only 42 to 50% of the Hf and Zr that could have eight bonds keep them. That can halve its permittivity.", "In r²SCAN+rVV10 the tetragonal cell would deform if it were wholly free, so its permittivity is only that of a held cell. The other methods weren't tested for that.", "In r²SCAN+rVV10 and r²SCAN the monoclinic cell lies 25 to 27% of the way from the pure phase to the tetragonal phase, so its permittivity can be far from an undistorted one's."]}, "run_times": ["one phase's search with PET-MAD, and its r²SCAN+rVV10 relaxations in our DFT code, 3 runs (96 atoms): 431 to 1,292 s each on 4 vCPUs (AMD EPYC).", "one phase's search with PET-MAD, and its r²SCAN+rVV10 relaxations in our DFT code, 3 runs (96 atoms): 403 to 880 s each on 8 vCPUs (AMD EPYC).", "r²SCAN+rVV10 relaxations and responses to fields and strains, for 2 phases, in our DFT code (96 atoms): 1,422 s on 16 vCPUs (AMD EPYC).", "the phases relaxed again in r²SCAN, in our DFT code, with steps from PET-MAD (96 atoms): 97 s on 8 vCPUs (AMD EPYC).", "r²SCAN relaxations and responses to fields and strains, for 2 phases, in our DFT code (96 atoms): 763 s on 16 vCPUs (AMD EPYC).", "the phases relaxed again in PBEsol, in our DFT code, with steps from PET-MAD (96 atoms): 83 s on 8 vCPUs (AMD EPYC).", "PBEsol relaxations and responses to fields and strains, for 2 phases, in our DFT code (96 atoms): 600 s on 16 vCPUs (AMD EPYC).", "the phases relaxed again in LDA, in our DFT code, with steps from PET-MAD (96 atoms): 86 s on 8 vCPUs (AMD EPYC).", "LDA relaxations and responses to fields and strains, for 2 phases, in our DFT code (96 atoms): 641 s on 16 vCPUs (Intel Xeon).", "HSE06 relaxations and responses to fields and strains, for 2 phases, in our DFT code (96 atoms): 197 s on one H200."]}